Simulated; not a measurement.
{"material": "amorphous Si₄₀Al₃₈Hf₂₂ oxide", "family": "amorphous high-κ oxides", "design": {"base": "Al", "second": "Si", "second_percent": 40, "third": "Hf", "third_percent": 22, "fourth": null, "fourth_percent": 0, "nitrogen": 0}, "nominal_atomic_percent": {"Al": 13.52, "Hf": 7.83, "O": 64.41, "Si": 14.23}, "method": "One cell of this glass, which learned potentials quenched from the melt and DFT then relaxed. One cell's values scatter about the glass's. Springs kept the hot anions from pairing. So fast a quench leaves more disorder than a real glass has, and the composition may really crystallise or unmix. VASP then calculated the cells in r²SCAN+rVV10 at one k-point, without spin. A cell counts as relaxed if no force is over 0.15 eV/Å. A learned potential proposes how the ions follow a strain or a field, and directions in which it slides are pinned. That can leave one cell's modulus a fifth too high. The moduli are Voigt's averages, an upper bound. Neighbours are counted within 1.32 times the cation's usual distance to its three nearest anions, and their means are over the cations. The mean bond length averages each kind of bond's median. The formation energy is from the elements' crystals and molecules, whose runs had their own cutoff and k-meshes, with no correction. The electrons' responses are plain r²SCAN's. The spectrum is of independent electrons on a finer mesh, with the empty bands raised by HSE06's shift. Tauc's line is fitted where α is 30,000 to 200,000 per cm, and no gap is given where it ends well below the cells' lowest transitions. The index is at 633 nm, from ε∞ in a finite field, with that spectrum's dispersion.", "check_against_measurements": {"summary": "Against measurements on dense films and bulk glasses of oxides and oxynitrides, this method's mean error, and its root-mean-square error in a change, were: density 1% low and 5% (45 cases); Young's modulus 18% low and 21% (29 cases); index 1% high and 3% (34 cases); dielectric constant κ 3% low and 37% (76 cases); Tauc gap 13% low and 23% (31 cases, and 1 with no value). Over amorphous materials of all sorts, they were 1% high and 2% for 50 bond lengths, and 1% high and 13% for 53 coordination numbers. No formation energy or thermal conductivity was compared.", "properties": {"density": {"bar": "met", "least_change_taken_as_resolved": "12%"}, "Young's modulus": {"bar": "missed, with an error in a change of 21% (23% among films), against a bar of 11% and 64% for predicting no change", "least_change_taken_as_resolved": "26%"}, "refractive index": {"bar": "missed, with an error in a change of 4.1% among films, against a bar of 3.5% and 19% for predicting no change", "least_change_taken_as_resolved": "7%"}, "dielectric constant κ": {"bar": "missed, with an error in a change of 37% (45% among films), against a bar of 15% and 90% for predicting no change", "least_change_taken_as_resolved": "57%"}, "Tauc gap": {"bar": "missed, with an error in a change of 23%, against a bar of 9% and 39% for predicting no change", "least_change_taken_as_resolved": "26%"}, "mean bond length": {"bar": "missed, with an error in a change of 2.7% among films, against a bar of 2% and 22% for predicting no change", "least_change_taken_as_resolved": "4%"}, "mean coordination number": {"bar": "missed, with an error in a change of 13% (15% among films), against a bar of 10% and 69% for predicting no change", "least_change_taken_as_resolved": "17%"}}}, "atoms_in_the_cell": {"Al": 14, "Hf": 8, "O": 67, "Si": 15}, "density_g_per_cm3": 3.923, "youngs_modulus_gpa": 84.29, "mean_coordination": 4.541, "mean_bond_length_angstrom": 1.817, "formation_energy_ev_per_atom": -3.164, "static_dielectric_constant": 6.901, "refractive_index": 1.642, "tauc_gap_ev": 6.081, "bulk_modulus_gpa": 65.611, "shear_modulus_gpa": 32.775, "electronic_dielectric_constant": 2.652, "hse06_gap_between_levels_at_gamma_ev": 5.54, "failures": [], "structure_from_the_learned_potential": {"cubic_cell_side_angstrom": 11.202, "positions_angstrom": {"Al": [[10.932, 4.752, 1.561], [1.23, 4.052, 9.262], [1.786, 2.33, 6.283], [8.116, 4.923, 2.896], [1.715, 6.696, 5.561], [7.099, 0.499, 1.963], [2.211, 6.667, 2.395], [5.547, 10.764, 9.68], [10.908, 8.654, 8.932], [7.007, 1.033, 7.635], [5.061, 8.395, 3.215], [7.888, 3.525, 6.911], [4.053, 2.353, 3.2], [11.115, 4.201, 7.006]], "Hf": [[6.615, 6.325, 8.691], [9.568, 7.329, 3.693], [8.156, 9.292, 7.895], [9.1, 0.206, 10.456], [7.073, 6.602, 5.495], [8.085, 10.492, 4.604], [2.515, 3.732, 0.933], [9.307, 3.554, 9.766]], "O": [[6.149, 6.657, 10.96], [10.129, 8.604, 2.328], [7.72, 0.976, 0.431], [3.896, 6.616, 3.081], [1.843, 8.321, 2.214], [2.831, 10.699, 1.476], [6.865, 7.79, 7.225], [5.395, 0.265, 1.841], [9.151, 6.235, 5.656], [6.001, 9.954, 3.856], [0.686, 10.132, 6.339], [8.283, 8.545, 4.911], [8.222, 10.366, 2.478], [5.316, 7.595, 4.789], [9.919, 4.117, 0.314], [0.883, 1.247, 5.319], [4.39, 0.397, 10.649], [3.374, 1.754, 6.651], [10.518, 7.734, 10.339], [1.437, 3.129, 10.715], [3.89, 4.677, 11.138], [7.172, 4.652, 1.46], [7.7, 2.499, 8.382], [3.635, 9.496, 3.657], [7.417, 1.133, 3.662], [1.318, 8.783, 8.51], [9.567, 3.6, 6.686], [5.308, 8.428, 1.513], [5.284, 0.557, 8.117], [10.748, 4.549, 8.861], [7.314, 10.863, 9.131], [3.654, 7.243, 10.894], [1.38, 5.87, 3.842], [7.67, 6.529, 3.508], [6.919, 2.286, 5.989], [9.839, 5.521, 2.73], [7.624, 4.943, 9.975], [1.42, 5.538, 1.252], [1.223, 3.176, 7.715], [0.582, 3.575, 2.595], [9.929, 8.009, 7.503], [10.304, 10.937, 0.819], [1.165, 10.443, 3.647], [11.116, 7.672, 5.035], [1.132, 3.772, 5.348], [5.445, 9.06, 10.095], [8.013, 7.793, 9.423], [3.793, 0.828, 3.928], [2.947, 3.733, 3.306], [3.592, 2.026, 1.465], [3.001, 10.464, 7.624], [3.232, 5.812, 5.58], [2.191, 5.485, 9.319], [8.581, 9.244, 0.245], [7.717, 10.877, 6.619], [0.406, 5.957, 6.709], [9.748, 10.007, 8.967], [9.99, 10.872, 4.694], [4.823, 10.788, 5.878], [4.73, 5.956, 8.85], [5.707, 5.217, 4.914], [7.174, 5.159, 7.153], [2.372, 8.196, 6.158], [8.584, 6.656, 0.568], [9.99, 1.746, 9.782], [8.034, 3.708, 4.111], [5.597, 2.898, 3.579]], "Si": [[4.048, 0.479, 0.994], [9.445, 9.813, 1.553], [0.384, 10.984, 4.987], [5.09, 7.95, 0.013], [7.355, 5.639, 0.249], [2.261, 9.78, 2.689], [3.58, 5.84, 10.009], [10.388, 7.0, 6.333], [4.437, 6.152, 4.612], [1.885, 9.367, 7.131], [6.94, 2.56, 4.343], [8.986, 7.828, 10.744], [1.451, 4.184, 3.83], [4.022, 0.364, 7.055], [4.612, 10.718, 4.295]]}}, "structure_relaxed_by_dft": {"cubic_cell_side_angstrom": 11.178, "positions_angstrom": {"Al": [[10.89, 4.726, 1.549], [1.197, 4.045, 9.25], [1.807, 2.332, 6.286], [8.087, 4.932, 2.894], [1.713, 6.68, 5.546], [7.104, 0.517, 1.955], [2.193, 6.639, 2.388], [5.552, 10.729, 9.649], [10.907, 8.617, 8.931], [7.004, 1.033, 7.618], [5.052, 8.356, 3.206], [7.859, 3.532, 6.901], [4.026, 2.348, 3.197], [11.094, 4.171, 6.972]], "Hf": [[6.581, 6.341, 8.683], [9.568, 7.319, 3.693], [8.166, 9.264, 7.861], [9.105, 0.205, 10.419], [7.065, 6.599, 5.498], [8.067, 10.478, 4.593], [2.5, 3.706, 0.931], [9.26, 3.542, 9.723]], "O": [[6.112, 6.638, 10.925], [10.123, 8.594, 2.328], [7.732, 0.997, 0.424], [3.881, 6.589, 3.075], [1.842, 8.294, 2.197], [2.827, 10.678, 1.467], [6.851, 7.794, 7.213], [5.401, 0.256, 1.843], [9.138, 6.215, 5.638], [6.008, 9.91, 3.849], [0.666, 10.07, 6.317], [8.3, 8.538, 4.932], [8.231, 10.371, 2.475], [5.296, 7.57, 4.791], [9.87, 4.108, 0.305], [0.932, 1.222, 5.333], [4.396, 0.383, 10.619], [3.409, 1.786, 6.635], [10.494, 7.706, 10.337], [1.403, 3.119, 10.699], [3.855, 4.666, 11.104], [7.119, 4.647, 1.475], [7.678, 2.504, 8.375], [3.637, 9.47, 3.637], [7.389, 1.143, 3.659], [1.339, 8.746, 8.49], [9.538, 3.577, 6.661], [5.282, 8.413, 1.503], [5.29, 0.549, 8.1], [10.703, 4.541, 8.824], [7.318, 10.832, 9.114], [3.615, 7.235, 10.869], [1.358, 5.85, 3.836], [7.658, 6.54, 3.51], [6.89, 2.289, 5.99], [9.812, 5.515, 2.719], [7.598, 4.945, 9.947], [1.401, 5.509, 1.256], [1.226, 3.159, 7.713], [0.543, 3.547, 2.593], [9.917, 7.968, 7.505], [10.319, 10.922, 0.803], [1.161, 10.415, 3.635], [11.115, 7.651, 5.038], [1.1, 3.75, 5.346], [5.427, 9.024, 10.04], [7.995, 7.79, 9.407], [3.78, 0.818, 3.912], [2.91, 3.714, 3.299], [3.594, 2.02, 1.458], [2.986, 10.465, 7.579], [3.215, 5.768, 5.569], [2.144, 5.488, 9.296], [8.571, 9.245, 0.251], [7.719, 10.865, 6.608], [0.417, 5.924, 6.695], [9.754, 9.974, 8.95], [9.971, 10.885, 4.677], [4.832, 10.777, 5.855], [4.694, 5.95, 8.821], [5.708, 5.199, 4.918], [7.172, 5.166, 7.154], [2.4, 8.175, 6.129], [8.53, 6.655, 0.585], [9.984, 1.746, 9.713], [8.011, 3.715, 4.112], [5.564, 2.906, 3.583]], "Si": [[4.054, 0.475, 0.991], [9.451, 9.811, 1.555], [0.386, 10.954, 4.979], [5.06, 7.933, 0.002], [7.315, 5.622, 0.25], [2.258, 9.752, 2.678], [3.541, 5.836, 9.976], [10.377, 6.965, 6.33], [4.425, 6.121, 4.611], [1.892, 9.337, 7.107], [6.912, 2.567, 4.342], [8.959, 7.818, 10.735], [1.414, 4.166, 3.824], [4.031, 0.378, 7.032], [4.619, 10.69, 4.27]]}}, "run_times": ["melt and quench on the learned potential PET-MAD-S 1.6 (with VASP's single points, to correct its pressure), 6 runs (101 to 104 atoms): 3,355 to 7,280 s each on 4 vCPUs (AMD EPYC, Intel Xeon).", "r²SCAN+rVV10 relaxation in VASP, 6 runs (101 to 104 atoms): 365 to 781 s each on 16 vCPUs (AMD EPYC, Intel Xeon).", "r²SCAN response to a field in VASP, 4 runs (101 to 104 atoms): 1,263 to 2,077 s each on 16 vCPUs (AMD EPYC, Intel Xeon).", "r²SCAN+rVV10 force constants in VASP, 4 runs (101 to 104 atoms): 542 to 841 s each on 16 vCPUs (AMD EPYC).", "r²SCAN+rVV10 elastic constants in VASP, 6 runs (101 to 104 atoms): 840 to 1,162 s each on 16 vCPUs (AMD EPYC).", "HSE06 levels in VASP, 4 runs (101 to 104 atoms): 128 to 267 s each on 16 vCPUs (AMD EPYC).", "r²SCAN optical spectrum in VASP, 4 runs (101 to 104 atoms): 474 to 806 s each on 16 vCPUs (AMD EPYC).", "r²SCAN response to a field in VASP (again, by damped steps, as the Born charges had missed their sum rule) (104 atoms): 2,233 s on 16 vCPUs (AMD EPYC)."]}